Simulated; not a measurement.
{"formula": "AgMgUS4", "space_group": "Imma", "property": "orbital make-up of the electronic states", "method": {"name": "r²SCAN, with Löwdin's projections of the states", "program": "our DFT code", "known_error": "In our tests on 61 crystals, our DFT code and VASP agreed within 0.05 eV on a centre and 1 point on a share nine times in ten, but another choice of orbitals often changes a share by 10 to 60% of itself, and typically moves a centre by 0.1 eV, or by 0.3 for an early metal's d and 0.7 for a metal's p."}, "notes": ["Our DFT code projects the states on free atoms' orbitals, made orthogonal by Löwdin's method, and our own script averages over energy, so counts and shares are approximate.", "A shell's centre is the mean energy of the middle 80% of its filled states, over all its element's atoms, and its marks are the means around their 10% and 90% points. Its count includes its share of the bonds, so a formally empty shell has one too.", "Energies are from the valence-band top, and states are counted down to −12 eV, or −17 for U 6d and S 3p. A shell may have gaps between its marks, so its centre is a mean and needn't be a level. Weight in a distant band can pull a mark far out, and the centre too.", "In reality the 5f states of U are much changed by spin–orbit coupling and by correlation, which are left out, so their figures are only a rough guide.", "The shares of the highest filled and the lowest empty state are means over any states that are degenerate with them. Those within 0.3 eV can differ, since a flatter band nearby can outweigh that state.", "The rest of the states lies in shells that aren't named, such as most elements' outer s, or in no orbital, as between the atoms. Most metals' empty p shells aren't projected on, so their neighbours' counts and shares take in part of that weight.", "The d shell of U is wide enough to take in part of the neighbours' states, so its weight in the filled states can be too high.", "The remaining notes are on the crystal's structure and ground state.", "A partly filled 5f shell has several states in r²SCAN, and a calculation can end in one that is up to 0.1 eV per atom above the lowest, with another gap and another ranking of the magnetic orders.", "The ground state's moments on uranium are the spins alone, without the orbital moments that spin–orbit coupling brings. The real moments on uranium, and their order, may be quite different, or they may vanish.", "r²SCAN puts the filled 5f levels of uranium too high and the empty ones too low, so the real gap may be much wider than r²SCAN's.", "With spin–orbit coupling a gap in r²SCAN is usually too narrow, so it needn't be nearer the real one than the gap without.", "r²SCAN can choose the wrong magnetic order, or give one to a crystal that really has none."], "caution": "The crystal's structure or ground state is in some doubt; see the notes after the results.", "values": {"filled_shells": {"Ag 4d": {"electrons_per_atom": 9.8, "centre_eV": -2.82, "lower_mark_eV": -3.9, "upper_mark_eV": -1.0}, "U 6d": {"electrons_per_atom": 2.6, "centre_eV": null, "lower_mark_eV": null, "upper_mark_eV": -1.4}, "U 5f": {"electrons_per_atom": 2.8, "centre_eV": -0.88, "lower_mark_eV": -2.6, "upper_mark_eV": -0.1}, "S 3p": {"electrons_per_atom": 4.7, "centre_eV": -2.28, "lower_mark_eV": -4.0, "upper_mark_eV": -0.7}}, "shares_within_0.3_eV_of_the_valence_band_top_percent": {"U 5f": 59, "S 3p": 28, "Ag 4d": 10, "U 6d": 1, "the rest": 2}, "shares_within_0.3_eV_of_the_conduction_band_bottom_percent": {"U 5f": 84, "S 3p": 9, "U 6d": 3, "Ag 4d": 1, "the rest": 3}, "shares_of_the_highest_filled_state_percent": {"S 3p": 68, "Ag 4d": 23, "U 5f": 3, "U 6d": 1, "the rest": 5}, "shares_of_the_lowest_empty_state_percent": {"U 5f": 79, "U 6d": 10, "S 3p": 6, "the rest": 4}}, "structure": {"cell": {"a": 7.583, "b": 8.106, "c": 10.456}, "sites": [["Ag", "4e", 0, 0.25, 0.6588], ["Mg", "4c", 0.25, 0.25, 0.25], ["U", "4a", 0, 0, 0], ["S", "8h", 0, 0.0333, 0.2453], ["S", "8i", 0.2292, 0.25, 0.9971]], "relaxed_in": "r²SCAN", "starting_structure": "a calculated one from the Alexandria database"}, "ground_state": {"method": "r²SCAN", "program": "our DFT code", "energy_above_hull_meV_per_atom": 5, "magnetic_order": "antiferromagnetic"}, "notes_on_the_results": {"notes": ["Part of U 6d lies far down, among the s bands, which pull its lower mark down to −12.2 eV, and can pull its centre too, which comes out at −4.64 eV, so neither is given as a value.", "The remaining notes are on the crystal's structure and ground state.", "The ground state's band edges weren't searched for again with spin–orbit coupling, so its gap with that may be too wide."]}, "run_times": {"this_property": ["Our DFT code, r²SCAN single point with density of states (28 atoms, 48 k-points, 336-point k-mesh for the density of states, spin-polarised): 4.9 min on 16 vCPUs (Intel Xeon)."]}}